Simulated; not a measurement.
{"formula": "Ge5TeSe4", "space_group": "C2/m", "property": "effective masses", "method": {"name": "r²SCAN without spin–orbit coupling or phonons, as the bare bands' conductivity masses, averaged over each edge's carriers at 300 K", "program": "The DFT code and BoltzTraP2 26.3.1", "known_error": "Our tests don't cover masses that fail their checks, or that are from a gap under 0.1 eV."}, "notes": ["Carrier masses, by BoltzTraP2 on the DFT code's bands in r²SCAN without spin–orbit coupling, whose gap is 0.18 eV. They are averaged over the carriers in all of a band edge's valleys at 300 K, with one relaxation time. Below, k is in the reciprocal axes of the conventional cell. The figures in these notes are only a guide, and aren't given as values."], "caution": "The crystal's structure or ground state is in some doubt; see the notes after the results.", "values": {"electron_mass_mₑ": null, "hole_mass_mₑ": null}, "structure": {"cell": {"a": 13.344, "b": 4.028, "c": 9.889, "beta": 119.41}, "sites": [["Ge", "2a", 0, 0, 0], ["Ge", "4i", 0.2057, 0, 0.8047], ["Ge", "4i", 0.4012, 0, 0.6166], ["Te", "2c", 0, 0, 0.5], ["Se", "4i", 0.2017, 0, 0.2914], ["Se", "4i", 0.406, 0, 0.1058]], "relaxed_in": "r²SCAN", "starting_structure": "a calculated one from the Alexandria database"}, "ground_state": {"method": "r²SCAN", "program": "dft", "energy_above_hull_meV_per_atom": 104, "magnetic_order": "none"}, "notes_on_the_results": {"notes": ["Electrons, whose edge lies at the zone-boundary point k = (1, 0, −0.5): 0.14 mₑ at 8° from a, 0.15 along b and 0.29 at 8° from the normal to the ab plane, with a harmonic mean of 0.17. Their density-of-states mass, with all bands and valleys, is 0.33 mₑ. At the edge's own wavevector, the next band lies 0.22 eV higher. Among the states within 0.1 eV of the edge, that vertical distance falls to about 0.13 eV.", "Holes, whose edge lies at the zone-boundary point k = (1, 0, −0.5): 0.036 mₑ along b, 0.041 at 12° from the normal to the bc plane and 0.049 at 12° from c, with a harmonic mean of 0.041. Their density-of-states mass, with all bands and valleys, is 0.072 mₑ. At the edge's own wavevector, the next band lies 0.76 eV lower. Among the states within 0.1 eV of the edge, that vertical distance falls to about 0.55 eV.", "These masses aren't settled, since they fail our usual checks: the interpolation misses further levels near the edges by about 24 meV.", "The remaining notes are on the crystal's structure and ground state.", "In r²SCAN, a gap as narrow as this crystal's is often half the real one, or less."]}, "run_times": {"this_property": ["r²SCAN single point with band energies, 9 runs (10 atoms, 108 k-points): from 5 s (bands at 71 k-points) to 26 s (bands at 743 k-points) on 16 vCPUs (AMD EPYC), summing to 2.2 min.", "BoltzTraP2, band interpolation and Boltzmann transport (10 atoms, 6 bands, 617 irreducible k-points): 29 s on 4 vCPUs (AMD EPYC).", "Together these used 38 vCPU-minutes."]}}